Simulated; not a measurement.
{"formula": "V2MoSe4S2", "space_group": "P3m1", "property": "magnetic ground state among collinear orders", "method": {"name": "r²SCAN+rVV10", "program": "dft", "known_error": "On insulators without a U in our tests, it told rightly whether a magnet has a net moment or is an antiferromagnet in 124 of 135, missed measured ordered moments by 0.4 μB on average, and gave an order to 9 of 22 that really have none. Its competing phases and elements may have used one too. Put on one zero, their energies agreed within 0.13 meV per atom in nine of ten, but about one magnetic run in fifty ended in another state."}, "notes": ["The moments are spins alone, and a site's is that within a sphere whose radius is about 0.4 of its atom's shortest bond.", "A label such as V1 counts that element's sites, in the structure's order."], "caution": "Some of these results are doubtful; see the notes after them.", "values": {"magnetic_order": "ferrimagnetic", "kind_of_order_is_decided_in_this_method": false, "net_moment_μB_per_formula_unit": 0.0, "site_moments_μB": {"V1": 1.01, "V2": -1.01, "Se1": 0.08, "Se2": 0.08, "Se3": -0.08, "Se4": -0.08}, "list_of_orders": [{"order": "spins opposed in none of the V1–V1 pairs at 3.27 Å, none of the V2–V2 pairs at 3.27 Å, all of the V1–V2 pairs at 6.76 Å and none at 13.31 Å", "energy_meV_per_magnetic_atom": -1.0}, {"order": "the ground state's order (spins opposed in none of the V1–V1 pairs at 3.27 Å, none of the V2–V2 pairs at 3.27 Å, all of the V1–V2 pairs at 6.76 Å and all at 13.31 Å)", "energy_meV_per_magnetic_atom": -0.9}, {"order": "spins opposed in none of the V1–V1 pairs at 3.27 Å, none of the V2–V2 pairs at 3.27 Å, none of the V1–V2 pairs at 6.76 Å and all at 13.31 Å", "energy_meV_per_magnetic_atom": 0.0}, {"order": "parallel spins", "energy_meV_per_magnetic_atom": 0}]}, "structure": {"cell": {"a": 3.269, "c": 19.658}, "sites": [["V", "1a", 0, 0, 0], ["V", "1b", "1/3", "2/3", 0.33], ["Mo", "1a", 0, 0, 0.6508], ["Se", "1a", 0, 0, 0.2486], ["Se", "1a", 0, 0, 0.4112], ["Se", "1b", "1/3", "2/3", 0.0814], ["Se", "1b", "1/3", "2/3", 0.9187], ["S", "1b", "1/3", "2/3", 0.5731], ["S", "1b", "1/3", "2/3", 0.7284]], "relaxed_in": "r²SCAN+rVV10", "starting_structure": "a calculated one from the Alexandria database"}, "ground_state": {"method": "r²SCAN+rVV10", "program": "dft", "energy_above_hull_meV_per_atom": 35}, "notes_on_the_results": {"notes": ["By their coarse meshes of k-points, the list's energies can be several meV off.", "The magnetic order is undecided, since the lowest states are too close to rank with confidence. One of them has a net moment of 2.0 μB per formula unit, and the values are for another. Its opposed V moments are equal, as in an antiferromagnet, and it counts as ferrimagnetic only because no symmetry relates their sites. Spins are parallel out to 6.54 Å, and opposed in all of the V1–V2 pairs at 6.76 Å and in all at 7.50 Å.", "This is the lowest state found from 19 collinear starts. The list's distances and energies, per V, are from rougher runs with fewer k-points, on the structure relaxed from parallel spins. With the full k-points, and relaxed only where that promised a gain, this state lies 0.9 meV per V below parallel spins. Relaxing this order promised next to no gain, so its structure is the one to which the parallel start relaxed. The gap depends on the order: in r²SCAN+rVV10 and on the same k-points, another state, with a net moment of 2.0 μB per formula unit, has a gap that is 0.07 eV narrower. The list leaves out further states, from +42 up.", "Calculated moments can open a gap as narrow as this crystal's in one that is really a metal, as r²SCAN's do in TaSe₂, though a real gap may also be wider."]}}